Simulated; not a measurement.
{"property": "XPS core-level shifts at a defect", "host": "wurtzite GaN", "formula": "GaN", "space_group": "P6_3mc", "defect": "Sn on a site of Ga next to Zn on a site of Ga", "symbol": "Sn_Ga–Zn_Ga(0)", "charge": 0, "series": ["Core-level shifts of Sn in wurtzite GaN", "Core-level shifts of Zn in wurtzite GaN", "Core-level shifts of the host's atoms around a guest on a site of Ga next to Zn on a site of Ga in wurtzite GaN"], "method": "Every value is calculated by DFT, and not measured, in the plane-wave PAW program VASP 6.6.1. The cell has 156 sites, on a lattice from r²SCAN in our DFT code, with one mean-value k-point, a cutoff of 410 eV, a finer grid for the density than usual and the PAW files Ga_d_GW, N, Sn_d and Zn. The start is the lowest state of this charge in an earlier search of many sites, shapes and spins, in r²SCAN and HSE06. Its relaxation is in the meta-GGA r²SCAN, as a closed shell. That state's bonds, charges and core levels are used to choose at most three atoms, within 5.5 Å of the defect. On that structure, r²SCAN, the screened hybrid HSE06 and the GGA PBEsol give each one's binding energy as the difference of two total energies (ΔSCF), without and with a whole core hole. Its electron leaves the cell, the valence electrons relax, and the atoms and the other core electrons are held. The hole has no spin, and there is no spin–orbit coupling. Such an energy holds a constant of the PAW file, so only its shift is given, from a reference in the same supercell. Our own code aligns each cell with the perfect one by its far atoms' core levels, and takes out the potential of a charged defect's images, as Kumagai and Oba's point charges (Phys. Rev. B 89, 195205) in the crystal's calculated static permittivity. Bader charges are from critic2, with the smooth valence density summed in the whole density's basins, so they can differ from all-electron ones. The warm-ups start from neutral atoms' density, which in a charged cell draws a harmless warning from VASP's mixer (BRMIX).", "definitions": "A positive shift is to a higher binding energy. It's that between two peaks of one sample, with one Fermi level, in the limit of few defects. A defect that moves the Fermi level also moves all the peaks together, which isn't counted. A charged defect's own potential is counted, with no screening by free carriers or by a nearby defect of the other sign. The initial-state part is from the Kohn–Sham core level in the ground state, and the screening part is the rest, which is negative where the electrons screen the hole better than at the reference. The final state is the one that an SCF with a closed shell reached, and there are no satellites, widths or intensities. Few atoms lie beside a dilute defect, so a shift doesn't show that its peak could be seen. A small v is a vacancy.", "lab_check": "This method missed its lab check, whose mark was a mean miss of 25%. On 36 shifts of a host's atom with one or two known bonds changed, r²SCAN's mean miss was 0.63 eV, or 56% of the measured shifts' mean size (59% in HSE06 and 52% in PBEsol). Of the 34 that were measured at 0.3 eV or more, it gave 33 the right sign and 1 almost no shift, but it gave the smaller shift of Si–H in silicon the wrong sign. All are lines of O, C, Si, Ge or As, so no metal's line was checked, and none was measured at a lone defect in a bulk crystal. They are of the same bond at a surface, at an interface or in a film, where its strain, screening and charge differ. Our shift was too large in 13 of the 14 where our defect was charged (mostly O–H), and too small in 15 of the 22 where it was neutral. On 6 shifts between two forms of a guest, mostly in heavily doped or implanted samples, r²SCAN's mean miss was 2.55 eV (89%), with every sign right. Most of that miss is from two shifts in SiO₂ between forms of opposite charge, which it made about 2.5 times too large.", "known_error": "In our tests in r²SCAN, a cell about twice as large moved 35 shifts at 16 charged defects by a mean 0.02 eV (1.5% of their mean size) and at most 0.08, and 12 shifts at 6 neutral ones by a mean 0.04 eV (6%) and at most 0.15, at a deep defect in silicon. A cutoff of 600 eV with harder PAW files for the light elements moved 20 shifts by a mean 0.01 eV (0.7%). Like atoms' core levels in the perfect cells differ by up to 0.04 eV, and mostly by under 0.01, so a shift of under 0.1 eV means little. Searching 61 defects again, with three times the random moves, found a lower state at 7 of their 183 stable charges (4%).", "lines": [{"line": "Sn 3d", "atom": "Sn1", "which": "the defect's own Sn", "neighbours_in_r²SCAN": "4 N at 2.02 to 2.05 Å", "Bader_charge_in_r²SCAN_e": 2.0, "against": "the line of Sn_Ga(+1) in the same crystal", "shift_eV": {"r²SCAN": -0.49, "HSE06": -0.5, "PBEsol": -0.48}, "agreement_between_methods": "The three methods agree on the sign. They span 0.02 eV, or 4% of their mean size.", "parts_in_r²SCAN_eV": {"initial_state": -0.49, "screening": 0.0}, "alignment_and_images_included_in_r²SCAN_eV": -0.37, "reference_sites_in_r²SCAN": [{"neighbours": "4 N at 2.04 to 2.05 Å", "Bader_charge_e": 2.0}]}, {"line": "Zn 2p", "atom": "Zn2", "which": "the defect's own Zn", "neighbours_in_r²SCAN": "4 N at 2.00 to 2.04 Å", "Bader_charge_in_r²SCAN_e": 1.1, "against": "the line of Zn_Ga(-1) in the same crystal", "shift_eV": {"r²SCAN": 0.47, "HSE06": 0.48, "PBEsol": 0.46}, "agreement_between_methods": "The three methods agree on the sign. They span 0.02 eV, or 4% of their mean size.", "parts_in_r²SCAN_eV": {"initial_state": 0.49, "screening": -0.02}, "alignment_and_images_included_in_r²SCAN_eV": 0.42, "reference_sites_in_r²SCAN": [{"neighbours": "4 N at 2.02 Å", "Bader_charge_e": 1.1}]}, {"line": "N 1s", "atom": "N6", "which": "the N whose bonds the defect changes most, or one of several such, which is on or near a site of its own, 2.0 Å from the nearest part of the defect", "neighbours_in_r²SCAN": "2 Ga at 1.93 Å, 1 Sn at 2.02 Å and 1 Zn at 2.04 Å", "Bader_charge_in_r²SCAN_e": -1.58, "against": "the line of N in the perfect crystal", "shift_eV": {"r²SCAN": -0.07, "HSE06": -0.06, "PBEsol": -0.07}, "agreement_between_methods": "The three methods agree that it's within 0.1 eV of zero. They span 0.01 eV.", "parts_in_r²SCAN_eV": {"initial_state": 0.0, "screening": -0.07}, "alignment_and_images_included_in_r²SCAN_eV": 0.05, "reference_sites_in_r²SCAN": [{"neighbours": "4 Ga at 1.95 Å", "Bader_charge_e": -1.61}]}], "structure_in_r²SCAN": {"shape": "One Sn lies on a 4-fold site of Ga, with 4 N at 2.02 to 2.05 Å. One Zn lies on a 4-fold site of Ga, with 4 N at 2.00 to 2.04 Å. Those two atoms are 3.23 Å apart.", "largest_force_eV_per_Å": 0.02, "triplet_above_the_closed_shell_at_this_structure_and_k_point_eV": 3.02, "nearest_and_most_shifted_atoms": {"columns": "atom, x, y and z (Å from the defect's middle), Bader charge (e), and initial-state shift (eV; Ga 2p, N 1s, Sn 3d and Zn 2p) from its own site in the perfect crystal, or for one of the defect's own atoms from its reference", "rows": ["Sn1 -0.812 0.468 -1.314 +2.00 -0.49", "Zn2 0.812 -0.468 1.314 +1.10 +0.49", "N3 0.776 -0.446 3.310 -1.60 -0.53", "N4 2.422 0.506 0.605 -1.60 -0.47", "N5 0.771 -2.349 0.603 -1.60 -0.47", "N6 -0.880 0.506 0.706 -1.58 +0.00", "N7 0.859 -0.493 -1.999 -1.59 +0.41", "N8 -2.490 -0.493 -2.003 -1.60 +0.44", "N9 -0.816 2.402 -2.002 -1.60 +0.44", "Ga10 0.771 -2.274 3.864 +1.62 -0.21", "Ga11 2.357 0.469 3.868 +1.62 -0.20", "Ga12 2.354 -3.202 1.263 +1.62 -0.19", "Ga13 3.953 -0.438 1.265 +1.61 -0.18", "Ga14 -0.807 0.464 3.866 +1.62 -0.18", "Ga15 -0.808 -3.200 1.264 +1.62 -0.17", "Ga16 2.375 2.298 1.269 +1.62 -0.17", "N17 -0.816 0.471 -4.534 -1.62 +0.22"]}, "references": {"Sn_Ga(+1)": "One Sn lies on a 4-fold site of Ga, with 4 N at 2.04 to 2.05 Å.", "Zn_Ga(-1)": "One Zn lies on a 4-fold site of Ga, with 4 N at 2.02 Å."}, "primitive_cell_Å": ["3.1839 0.0000 0.0000", "-1.5920 2.7574 0.0000", "0.0000 0.0000 5.1846"], "supercell_matrix": [[3, -1, 1], [-2, -3, 2], [1, -2, -2]], "nearest_image_Å": 12.6}, "run_times": ["r²SCAN relaxation in VASP, with core levels and a triplet's single point, 3 runs (156 atoms): 846 to 1,534 s each on 16 vCPUs (AMD EPYC, Intel Xeon).", "r²SCAN relaxation of the perfect cell in VASP, with core levels (156 atoms): 701 s on 16 vCPUs (AMD EPYC).", "r²SCAN single point in VASP, and its Bader charges in critic2, 4 runs (156 atoms): 572 to 690 s each on 16 vCPUs (AMD EPYC, Intel Xeon).", "r²SCAN single points without a core hole and with each, in VASP, from a semilocal warm-up, 4 runs (156 atoms): 970 to 2,147 s each on 16 vCPUs (AMD EPYC).", "HSE06 single point without a core hole, in VASP, from a semilocal warm-up, 4 runs (156 atoms): 2,467 to 3,015 s each on 16 vCPUs (AMD EPYC).", "HSE06 single point with a core hole, in VASP, from a semilocal warm-up, 6 runs (156 atoms): 1,786 to 2,842 s each on 16 vCPUs (AMD EPYC, Intel Xeon).", "PBEsol single points without a core hole and with each, in VASP, from a semilocal warm-up, 4 runs (156 atoms): 486 to 1,407 s each on 16 vCPUs (AMD EPYC).", "PBEsol single point without a core hole, in VASP, from a semilocal warm-up (156 atoms): 181 s on 16 vCPUs (Intel Xeon)."]}